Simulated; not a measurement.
{"formula": "Ni4CuAl3", "space_group": "P4/mmm", "property": "electric field gradients and quadrupole couplings", "method": {"name": "r²SCAN", "program": "our DFT code", "known_error": "In our tests on 74 crystals, 83 quadrupole couplings of various elements lay typically 10% from the measured ones, and within 25% four times in five, though small ones can be far off."}, "notes": ["The gradients are for atoms at rest. Vzz is the tensor's principal value of largest size. A coupling is the size of eQVzz/h, for the isotope's tabulated quadrupole moment Q (Stone, IAEA, INDC(NDS)-0833, 2021). A site's number counts its element's sites in the structure's order."], "caution": "Some of these results are doubtful; see the notes after them.", "structure": {"cell": {"a": 2.858, "c": 11.262}, "sites": [["Ni", "2g", 0, 0, 0.1234], ["Ni", "2g", 0, 0, 0.3727], ["Cu", "1c", 0.5, 0.5, 0], ["Al", "1d", 0.5, 0.5, 0.5], ["Al", "2h", 0.5, 0.5, 0.2438]], "relaxed_in": "r²SCAN", "starting_structure": "a calculated one from the Alexandria database"}, "values": {"sites": {"Ni1": {"Vzz_1e21_V_per_m2": 0.16, "asymmetry": 0.0, "isotope": "61Ni", "quadrupole_coupling_size_MHz": 0.642, "highest_NQR_line_MHz": 0.321}, "Ni2": {"Vzz_1e21_V_per_m2": -0.3, "asymmetry": 0.0, "isotope": "61Ni", "quadrupole_coupling_size_MHz": 1.18, "highest_NQR_line_MHz": 0.59}, "Cu": {"Vzz_1e21_V_per_m2": 0.77, "asymmetry": 0.0, "Vzz_axis": "along c (towards a neighbouring Al)", "isotope": "63Cu", "quadrupole_coupling_size_MHz": 4.1, "highest_NQR_line_MHz": 2.05}, "Al1": {"Vzz_1e21_V_per_m2": -0.08, "asymmetry": 0.0, "isotope": "27Al", "quadrupole_coupling_size_MHz": 0.289, "highest_NQR_line_MHz": 0.087}, "Al2": {"Vzz_1e21_V_per_m2": -0.02}}}, "ground_state": {"method": "r²SCAN", "program": "our DFT code", "energy_above_hull_meV_per_atom": 25, "magnetic_order": "none"}, "notes_on_the_results": {"notes": ["By Löwdin's projections, Cu's d orbitals hold 9.75 electrons, and dxy + dx²−y² − (dxz + dyz)/2 − dz² is +0.03, with z along the axis of Vzz. These counts move charge from anions to cations, so they compare only between sites with like neighbours, and to about 0.03 electron. A positive imbalance makes Vzz more positive, but uneven p orbitals, which aren't counted, often outweigh it.", "The gradient at Ni1 and Ni2 is less sure than the known error says. In our repeats of gradients over 0.3 × 10²¹ V/m² that passed our other checks, our DFT code's and VASP's sizes differed by over a quarter at 17 of 48 sites of Ni and 12 of 44 of Ir, against 4% of all others.", "At Ni1, Ni2, Al1 and Al2, a coarser mesh of k-points may change the gradient by up to a quarter, or by 0.04 × 10²¹ V/m² where it is small.", "At Al2 the asymmetry comes out as 0.00, and 27Al's coupling and highest NQR line as 0.086 and 0.026 MHz. Only Vzz is given as a value, and it shows only that the gradient is near zero, since in a metal so small a one may be mostly the k-mesh's noise."]}, "run_times": {"this_property": ["Our DFT code, r²SCAN single point with electric field gradients (8 atoms, 4,000 k-points): 14 s on 16 vCPUs (AMD EPYC).", "Our DFT code, r²SCAN single point with electric field gradients (8 atoms, 1,936 k-points): 33 s on 4 vCPUs (AMD EPYC).", "Our DFT code, r²SCAN single point (8 atoms, 864 k-points): 23 s on 4 vCPUs (AMD EPYC).", "Together these used 7.5 vCPU-minutes."]}}